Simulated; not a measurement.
{"formula": "Rh2FeSn", "space_group": "Fm-3m", "property": "band gap", "method": {"name": "HSE06, without phonons or spin–orbit coupling", "program": "dft", "known_error": "In our tests HSE06 closed several narrow gaps, of up to 0.3 eV, and an optical one of 0.75 eV. A zero can also be false where the real crystal has a lower symmetry."}, "notes": ["The remaining notes are on the crystal's structure and ground state.", "r²SCAN puts the magnetic metals Cr, Fe and Co too low in energy beside many of their compounds, so one that has been made can seem unstable, most of all where that element is among its competing phases.", "r²SCAN can give a metal moments that are too large, or that the real one lacks, and can choose the wrong order."], "caution": "The crystal's structure or ground state is in some doubt; see the notes after the results.", "structure": {"cell": {"a": 6.215}, "sites": [["Rh", "8c", 0.25, 0.25, 0.25], ["Fe", "4a", 0, 0, 0], ["Sn", "4b", 0.5, 0.5, 0.5]], "relaxed_in": "r²SCAN", "starting_structure": "a calculated one from the Materials Project"}, "values": {"band_gap_eV": 0.0}, "ground_state": {"method": "r²SCAN", "program": "dft", "energy_above_hull_meV_per_atom": 53, "band_gap_eV": 0.0, "band_gap_with_spin_orbit_eV": 0.0, "magnetic_order": "antiferromagnetic"}, "notes_on_the_results": {"notes": ["The remaining notes are on the crystal's structure and ground state.", "The crystal lies 53 meV per atom above another structure of this formula, one from the Materials Project in space group I4/mmm.", "In its magnetic order, a distortion strains the crystal by up to 1.0% and shifts atoms by up to 0.04 Å, which is averaged out in the structure that is given."]}, "run_times": {"this_property": ["HSE06 single point with band energies (8 atoms, 108 k-points, bands at 9 k-points, spin-polarised): 23 s on 16 vCPUs (AMD EPYC).", "HSE06 single point (8 atoms, 108 k-points, spin-polarised): 12 s on 16 vCPUs (AMD EPYC).", "Together these used 9.3 vCPU-minutes."]}}